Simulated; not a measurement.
{"formula": "BaMgPdSn2", "space_group": "I-4m2", "property": "electric field gradients and quadrupole couplings", "method": {"name": "r²SCAN", "program": "our DFT code", "known_error": "In our tests on 74 crystals, 83 quadrupole couplings of various elements lay typically 10% from the measured ones, and within 25% four times in five, though small ones can be far off."}, "notes": ["The gradients are for atoms at rest. Vzz is the tensor's principal value of largest size. A coupling is the size of eQVzz/h, for the isotope's tabulated quadrupole moment Q (Stone, IAEA, INDC(NDS)-0833, 2021).", "Spin–orbit coupling is left out, which can move the gradients at and beside Sn. In our tests it moved some heavy elements' by next to nothing, and Bi's in Bi₂Se₃ by over half.", "The gradient at Pd is what is left of large parts that cancel. In our repeats of gradients over 0.3 × 10²¹ V/m² that passed our other checks, our DFT code's and VASP's sizes differed by over a quarter at 3 of 36 sites of Pd and 12 of 55 of Pt."], "caution": "Some of these results are doubtful; see the notes after them.", "values": {"sites": {"Ba": {"Vzz_1e21_V_per_m2": 2.16, "asymmetry": 0.0, "isotope": "137Ba", "quadrupole_coupling_size_MHz": 12.3, "highest_NQR_line_MHz": 6.17}, "Mg": {"Vzz_1e21_V_per_m2": -0.3, "asymmetry": 0.0, "Vzz_axis": "along c", "isotope": "25Mg", "quadrupole_coupling_size_MHz": 1.44, "highest_NQR_line_MHz": 0.433}, "Pd": {"Vzz_1e21_V_per_m2": 0.42, "asymmetry": 0.0, "isotope": "105Pd", "quadrupole_coupling_size_MHz": 6.76, "highest_NQR_line_MHz": 2.03}, "Sn": {"Vzz_1e21_V_per_m2": -12.7, "asymmetry": 0.74}}}, "structure": {"cell": {"a": 4.725, "c": 11.927}, "sites": [["Ba", "2a", 0, 0, 0], ["Mg", "2c", 0, 0.5, 0.25], ["Pd", "2d", 0, 0.5, 0.75], ["Sn", "4e", 0, 0, 0.3767]], "relaxed_in": "r²SCAN", "starting_structure": "a calculated one from the Alexandria database"}, "ground_state": {"method": "r²SCAN", "program": "our DFT code", "energy_above_hull_meV_per_atom": 82, "magnetic_order": "none"}, "notes_on_the_results": {"notes": ["At Ba, Pd and Sn, a coarser mesh of k-points may change the gradient by up to a quarter, or by 0.04 × 10²¹ V/m² where it is small."]}, "run_times": {"this_property": ["Our DFT code, r²SCAN single point with electric field gradients, 2 runs (5 atoms): 39 s (3,087 k-points) and 48 s (1,600 k-points) on 4 vCPUs."]}}